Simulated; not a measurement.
{"material": "amorphous SiO₂/largely crystalline HfO₂ with an oxide layer of 75% Ho and 25% Nb", "family": "dipole layers between amorphous silica and largely crystalline hafnia", "design": {"dopant": "Nb", "codopant": "Ho", "share": 75}, "added_cations_1e14_per_cm2": {"Ho": 5.44, "Nb": 1.81}, "method": "Learned potentials made this structure. NEP89 quenched the two films, and PET-MAD relaxed them, and then, with every mass set to 25 u, melted the middle of the stack at 5000 K, held it at 3200 K for 4.5 ps, cooled it to 1400 K in 9 ps and then to 100 K, and relaxed it. r²SCAN in our DFT code at 500 eV (PAW, Γ point, dipole correction) then relaxed it for up to 12 steps, towards 0.12 eV/Å. Atoms tagged 0 stayed where the potentials put them, and those tagged 2 moved as one body. The undoped stacks' and crystalline oxides' values were calculated beforehand in our DFT code, with the same PAW files. A threshold shift is the vacuum step of a blank, which is the same stack with a layer of HfO₂, less this stack's. The learned potential is poor for open 4f shells, so it melted Y in place of Ho, and only the DFT relaxation tells the two apart. There Ho is trivalent, with its 4f electrons held in the core, so their levels are left out of the gap.", "check_against_measurements": "This method missed its check: for six elements, differences between mean shifts were 0.32 V off, where 0.25 was allowed and predicting no change gives 0.44. That supports a large change's direction, and not its size. The other quantities are unchecked. No measured shift was compared for Ho. No measured shift was compared for Nb.", "limits": "There is no silicon channel, gate metal or fixed charge, and the layer was put at the interface by hand. The potentials have no explicit long-range electrostatics. PET-MAD's energies favour large dipoles more than r²SCAN's do, so it probably exaggerates differences between layers. The slab's free faces can set its gap. The melt's height is fixed by an assumed volume for each oxide, which the added thickness mostly repeats.", "note": "This is one small glass. Its step scatters from glass to glass by 0.6 to 1.2 V, depending on the layer, so only the mean of many is a prediction. A state's shares are as our DFT code divides it among the atoms, and another division would give other shares.", "caution": "Some of these results are doubtful; see the notes after them.", "zero_of_the_shifts": "The blank only adds HfO₂ to HfO₂, which should shift nothing, yet its vacuum step lies 0.26 ± 0.05 V from that of the stack with no layer, for an unknown cause. So the zero of these shifts is unsure by about that much, and those from the blank were mostly more negative than the measured ones.", "threshold_shift_of_all_cells_V": {"mean": -0.393, "standard_error": 0.077, "cells": 127, "mean_from_the_stack_with_no_layer": -0.137}, "r2SCAN": {"vacuum_step_hafnia_less_silica_eV": -1.843, "slab_gap_eV": 3.683, "highest_filled_state_shares": {"O": 0.95, "Si": 0.04, "Hf": 0.0, "Ho": 0.02, "Nb": 0.0}, "lowest_empty_state_shares": {"O": 0.33, "Si": 0.01, "Hf": 0.04, "Ho": 0.02, "Nb": 0.59}, "threshold_shift_V": 0.867, "largest_force_left_eV_per_angstrom": 0.073, "dopants": {"Ho": {"effective_coordination_number": 4.66, "oxygen_bond_angstrom": 2.196, "share_of_its_oxygens_on_Si": 0.52, "share_of_its_oxygens_on_Hf": 0.41}, "Nb": {"effective_coordination_number": 4.96, "oxygen_bond_angstrom": 1.932, "share_of_its_oxygens_on_Si": 0.27, "share_of_its_oxygens_on_Hf": 0.55}}, "Si_O_Si_bridges": 41, "oxygens_on_one_Si": 14, "O_O_bonds": 0}, "structure_from_the_learned_potentials": {"cell_angstrom": [10.5, 10.5, 30.0], "elements": "O O O O O O Si O Si Si Si O O O O O Si Si Si O O O O O O Si Si Si O O O Si O O O O Si O O O O Si O O O O Si Si O O Si Si O O Si O O O O O Si Si Si Si O O O Si O O O Si O O Hf O O Hf O Hf O O O Hf O Hf O O O O Hf O Hf Hf Hf Hf O O O O O O Hf O O O Hf O Hf O O O O Hf O O Hf Hf O O O Hf O O Hf O Hf O O O Hf Hf O O O Hf Hf O O O O Hf O O Ho O O O O Nb O O Ho O O Ho O O O Nb Ho O O Ho Ho O", "tags": "1011100110110100010100100110001000010111100100001000111100111110010101012111221222212211122121112112112221111211222212122112211221112212211122211111111111111111111111", "positions_angstrom": [[7.738, 2.151, 10.564], [5.072, 6.774, 6.79], [3.627, 6.798, 11.274], [7.824, 5.429, 12.101], [3.972, 1.438, 16.752], [7.881, 7.636, 6.453], [1.552, 8.604, 6.796], [5.943, 8.939, 10.811], [2.962, 5.753, 10.1], [4.148, 9.952, 6.628], [7.142, 1.925, 12.09], [3.46, 4.311, 13.283], [2.979, 3.093, 6.697], [1.889, 8.258, 12.908], [3.766, 5.393, 8.52], [9.77, 1.144, 8.885], [4.413, 2.364, 6.929], [5.077, 10.106, 11.448], [8.202, 1.289, 9.289], [0.973, 3.587, 12.98], [1.189, 4.68, 8.279], [5.832, 3.13, 6.621], [0.162, 0.139, 13.284], [2.469, 7.542, 7.66], [9.342, 5.638, 5.732], [3.398, 7.751, 12.61], [0.82, 3.228, 14.546], [9.357, 4.074, 6.179], [6.7, 7.83, 8.645], [0.802, 9.751, 7.659], [1.504, 6.452, 9.896], [0.252, 5.694, 9.14], [4.373, 0.968, 6.081], [9.897, 6.681, 8.14], [2.63, 5.498, 6.197], [8.256, 7.666, 10.646], [3.447, 0.871, 9.082], [6.532, 3.294, 12.672], [0.781, 10.003, 10.309], [2.711, 4.312, 10.809], [9.85, 7.013, 12.524], [7.42, 2.819, 6.901], [1.883, 1.278, 8.899], [0.995, 4.63, 15.375], [0.444, 3.66, 6.091], [4.423, 2.023, 8.517], [1.805, 4.212, 6.822], [0.62, 0.262, 8.898], [5.99, 0.77, 12.074], [3.784, 10.035, 8.221], [9.432, 7.019, 6.6], [6.34, 7.835, 7.067], [2.698, 1.964, 12.07], [9.695, 5.374, 10.323], [7.264, 8.685, 9.898], [7.07, 1.446, 16.779], [8.34, 2.939, 5.493], [7.462, 1.465, 7.834], [4.088, 9.286, 12.462], [3.913, 0.318, 10.54], [2.512, 3.526, 12.243], [8.93, 6.373, 11.397], [2.468, 1.185, 16.172], [3.541, 6.37, 7.245], [8.438, 3.956, 7.577], [7.829, 10.184, 9.631], [2.795, 9.296, 5.923], [7.174, 4.654, 13.358], [5.598, 9.187, 6.503], [8.329, 1.402, 13.058], [0.24, 7.899, 6.056], [9.481, 0.907, 14.073], [7.782, 3.106, 22.489], [3.998, 3.24, 18.824], [2.41, 6.479, 20.341], [1.174, 6.037, 18.545], [7.781, 10.108, 22.49], [3.943, 1.353, 22.986], [4.038, 7.202, 14.031], [1.277, 6.602, 24.082], [7.825, 1.355, 24.446], [10.309, 6.604, 22.688], [10.308, 3.104, 22.69], [7.61, 3.111, 20.384], [2.572, 4.852, 24.458], [1.278, 3.102, 24.082], [1.238, 8.097, 20.526], [1.24, 1.157, 17.182], [8.858, 3.111, 18.811], [7.825, 4.854, 24.445], [6.532, 3.101, 24.076], [3.794, 8.348, 20.813], [9.195, 4.853, 22.974], [2.636, 3.205, 20.352], [5.1, 5.021, 18.85], [7.495, 10.212, 20.286], [0.131, 1.352, 24.502], [1.275, 4.881, 20.772], [8.747, 9.913, 18.599], [5.385, 1.351, 24.507], [6.353, 3.611, 17.973], [6.478, 4.858, 20.362], [1.278, 10.101, 24.082], [0.131, 4.854, 24.504], [2.531, 6.606, 22.5], [4.971, 5.518, 16.506], [10.3, 4.691, 19.319], [8.953, 4.82, 20.86], [5.47, 1.725, 18.053], [10.308, 10.102, 22.691], [0.646, 10.338, 19.78], [3.301, 1.29, 20.764], [5.056, 10.102, 22.694], [6.532, 6.601, 24.075], [2.572, 1.356, 24.459], [5.384, 8.351, 24.507], [4.99, 8.317, 18.991], [9.195, 1.353, 22.974], [0.98, 2.961, 19.287], [2.53, 3.107, 22.499], [7.782, 6.606, 22.489], [7.602, 6.692, 20.327], [6.431, 8.467, 20.494], [2.573, 8.355, 24.456], [3.944, 8.352, 22.985], [8.896, 8.501, 20.859], [2.633, 8.678, 16.769], [5.385, 4.852, 24.507], [7.824, 8.354, 24.444], [9.177, 6.696, 19.064], [2.452, 9.942, 20.41], [10.236, 8.461, 19.268], [0.13, 8.351, 24.504], [5.056, 3.102, 22.694], [6.337, 6.762, 18.67], [6.532, 10.101, 24.076], [9.196, 8.352, 22.974], [3.756, 6.609, 18.816], [8.826, 1.321, 20.813], [6.365, 1.551, 19.993], [5.056, 6.601, 22.693], [3.943, 4.852, 22.986], [2.53, 10.108, 22.5], [3.832, 4.896, 20.793], [1.935, 10.493, 11.992], [2.195, 2.444, 15.096], [9.792, 7.163, 15.59], [6.021, 10.078, 18.459], [3.196, 9.469, 18.562], [5.5, 6.96, 15.342], [8.977, 10.275, 15.113], [6.964, 8.007, 15.517], [10.224, 1.328, 18.635], [10.035, 2.263, 14.898], [8.06, 4.212, 14.615], [8.072, 3.498, 16.58], [2.196, 6.801, 15.956], [2.48, 10.173, 15.485], [9.809, 4.798, 17.239], [0.427, 6.253, 16.646], [10.403, 8.408, 13.881], [0.698, 8.327, 17.45], [4.611, 8.215, 16.743], [3.227, 4.861, 15.213], [7.53, 9.804, 16.684], [6.095, 5.681, 14.038]]}, "structure_after_r2SCAN": {"cell_angstrom": [10.5, 10.5, 30.0], "elements": "O O O O O O Si O Si Si Si O O O O O Si Si Si O O O O O O Si Si Si O O O Si O O O O Si O O O O Si O O O O Si Si O O Si Si O O Si O O O O O Si Si Si Si O O O Si O O O Si O O Hf O O Hf O Hf O O O Hf O Hf O O O O Hf O Hf Hf Hf Hf O O O O O O Hf O O O Hf O Hf O O O O Hf O O Hf Hf O O O Hf O O Hf O Hf O O O Hf Hf O O O Hf Hf O O O O Hf O O Ho O O O O Nb O O Ho O O Ho O O O Nb Ho O O Ho Ho O", "tags": "1011100110110100010100100110001000010111100100001000111100111110010101012111221222212211122121112112112221111211222212122112211221112212211122211111111111111111111111", "positions_angstrom": [[7.69, 2.153, 10.527], [5.072, 6.774, 6.79], [3.656, 6.792, 11.212], [7.681, 5.326, 11.844], [3.898, 1.263, 16.396], [7.881, 7.636, 6.453], [1.552, 8.604, 6.796], [5.951, 8.876, 10.82], [2.962, 5.739, 10.088], [4.148, 9.952, 6.628], [7.083, 1.842, 12.018], [3.325, 4.153, 13.436], [2.979, 3.093, 6.697], [1.827, 8.185, 12.777], [3.766, 5.393, 8.52], [9.77, 1.144, 8.885], [4.413, 2.364, 6.929], [5.053, 10.046, 11.4], [8.202, 1.289, 9.289], [0.874, 3.432, 12.844], [1.189, 4.68, 8.279], [5.832, 3.13, 6.621], [0.151, 0.095, 13.178], [2.469, 7.542, 7.66], [9.342, 5.638, 5.732], [3.356, 7.733, 12.529], [0.759, 2.962, 14.379], [9.357, 4.074, 6.179], [6.7, 7.83, 8.645], [0.802, 9.751, 7.659], [1.493, 6.436, 9.914], [0.252, 5.694, 9.14], [4.373, 0.968, 6.081], [9.897, 6.681, 8.14], [2.63, 5.498, 6.197], [8.289, 7.654, 10.607], [3.447, 0.871, 9.082], [6.415, 3.179, 12.572], [0.779, 9.997, 10.303], [2.729, 4.33, 10.858], [9.788, 6.787, 12.449], [7.42, 2.819, 6.901], [1.883, 1.278, 8.899], [1.062, 4.22, 15.347], [0.444, 3.66, 6.091], [4.423, 2.023, 8.517], [1.805, 4.212, 6.822], [0.62, 0.262, 8.898], [5.965, 0.676, 12.067], [3.784, 10.035, 8.221], [9.432, 7.019, 6.6], [6.34, 7.835, 7.067], [2.713, 1.933, 11.966], [9.66, 5.28, 10.237], [7.272, 8.672, 9.894], [6.923, 1.248, 16.41], [8.34, 2.939, 5.493], [7.462, 1.465, 7.834], [4.004, 9.277, 12.372], [3.932, 0.306, 10.508], [2.477, 3.474, 12.236], [8.863, 6.268, 11.281], [2.423, 0.802, 15.857], [3.541, 6.37, 7.245], [8.438, 3.956, 7.577], [7.821, 10.181, 9.647], [2.795, 9.296, 5.923], [7.06, 4.578, 13.125], [5.598, 9.187, 6.503], [8.286, 1.316, 12.948], [0.24, 7.899, 6.056], [9.412, 0.762, 13.946], [7.74, 2.894, 22.059], [3.879, 3.138, 18.279], [2.351, 6.242, 19.934], [1.216, 5.687, 18.187], [7.739, 9.895, 22.06], [3.901, 1.14, 22.556], [4.033, 7.324, 13.956], [1.236, 6.389, 23.651], [7.783, 1.142, 24.016], [10.268, 6.391, 22.257], [10.267, 2.891, 22.259], [7.531, 2.918, 19.924], [2.53, 4.64, 24.027], [1.236, 2.889, 23.652], [1.21, 7.878, 20.079], [1.194, 0.752, 16.854], [8.858, 2.87, 18.399], [7.783, 4.642, 24.014], [6.49, 2.889, 23.646], [3.75, 8.15, 20.422], [9.153, 4.64, 22.544], [2.59, 2.987, 19.899], [5.098, 4.842, 18.529], [7.459, 10.016, 19.898], [0.09, 1.14, 24.072], [1.236, 4.618, 20.402], [8.682, 9.686, 18.152], [5.344, 1.139, 24.077], [6.405, 3.319, 17.871], [6.448, 4.692, 20.055], [1.236, 9.889, 23.652], [0.089, 4.641, 24.073], [2.49, 6.393, 22.07], [5.084, 5.187, 16.276], [10.27, 4.422, 18.93], [8.915, 4.591, 20.434], [5.414, 1.486, 17.738], [10.266, 9.889, 22.26], [0.582, 10.135, 19.405], [3.279, 1.084, 20.288], [5.014, 9.89, 22.264], [6.49, 6.389, 23.645], [2.531, 1.143, 24.028], [5.343, 8.139, 24.077], [4.976, 8.112, 18.674], [9.153, 1.14, 22.544], [0.947, 2.697, 18.847], [2.488, 2.894, 22.069], [7.741, 6.394, 22.059], [7.619, 6.49, 19.933], [6.418, 8.262, 20.143], [2.531, 8.142, 24.026], [3.903, 8.139, 22.554], [8.879, 8.302, 20.44], [2.726, 8.267, 16.393], [5.343, 4.64, 24.077], [7.782, 8.141, 24.014], [9.218, 6.488, 18.694], [2.404, 9.729, 19.969], [10.204, 8.282, 18.842], [0.089, 8.139, 24.074], [5.014, 2.89, 22.264], [6.341, 6.558, 18.323], [6.49, 9.888, 23.646], [9.154, 8.14, 22.544], [3.736, 6.426, 18.443], [8.785, 1.109, 20.371], [6.287, 1.325, 19.686], [5.015, 6.389, 22.262], [3.901, 4.639, 22.556], [2.488, 9.896, 22.07], [3.801, 4.667, 20.361], [1.953, 10.474, 11.962], [2.074, 2.02, 14.776], [9.964, 6.969, 15.246], [5.973, 9.902, 18.138], [3.185, 9.238, 18.152], [5.482, 6.712, 15.086], [8.893, 10.064, 14.893], [6.995, 7.709, 15.174], [10.152, 1.082, 18.23], [9.893, 2.122, 14.813], [7.957, 4.231, 14.401], [8.01, 3.31, 16.27], [2.369, 6.302, 15.779], [2.539, 9.817, 15.166], [9.692, 4.646, 16.884], [0.495, 5.967, 16.324], [10.338, 8.314, 13.638], [0.822, 7.988, 17.131], [4.742, 8.004, 16.505], [3.279, 4.133, 15.463], [7.352, 9.566, 16.332], [5.876, 5.541, 13.665]]}, "notes_on_the_results": {"known_limit": "Where our DFT code holds a lanthanide's 4f shell in the core, it uses pslibrary's PAW files with an added f projector. That projector was set by agreement with VASP, so a repeat in VASP isn't wholly independent. "}, "run_times": ["melt and quench of 2 cells with the learned potential PET-MAD, 64 runs (166 atoms): 2,017 to 4,886 s each on 4 vCPUs (AMD EPYC, Intel Xeon).", "r²SCAN relaxation in our DFT code, 128 runs (166 atoms): 128 to 1,450 s each on 16 vCPUs (AMD EPYC, Intel Xeon).", "HSE06 single point in our DFT code, 4 runs (166 atoms): 413 to 630 s each on 16 vCPUs (AMD EPYC)."]}